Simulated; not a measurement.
{"formula": "V2Rh3Cu", "space_group": "Cmmm", "property": "relaxed structure and formation energy", "method": {"name": "r²SCAN", "program": "dft", "known_error": "On magnetic metals in our tests, it missed measured formation enthalpies by 0.08 eV per atom and volumes by 2% on average. Its competing phases and elements may have used any of our builds. Put on one zero, their energies agreed within 0.13 meV per atom in nine of ten, but about one magnetic run in fifty ended in another state."}, "notes": ["A learned potential took the relaxation's first steps, and DFT finished it. No distortion of lower symmetry was looked for, except any that an order of spins or orbitals brings, so the crystal may be unstable against one.", "The hull is built from a list of measured and predicted phases of these elements, in the same method. Most of those were relaxed by a learned potential and then loosely by DFT, which in a few left the potential's cell as it was.", "In our tests the cohesive energies of 22 transition metals missed by 0.4 eV per atom on average, and a compound carries its elements' errors in proportion.", "The states at the Fermi level are averaged over about 0.1 eV.", "A label such as Rh1 counts that element's sites, in the structure's order.", "The formation energy is relative to bcc V, fcc Rh and fcc Cu.", "Our list of phases has no other structure of this formula, so none was compared.", "r²SCAN can give a metal moments that are too large, or that the real one lacks, and can choose the wrong order."], "caution": "Some of these results are doubtful; see the notes after them.", "structure": {"cell": {"a": 3.923, "b": 11.58, "c": 3.494}, "sites": [["V", "4i", 0, 0.3334, 0], ["Rh", "2c", 0.5, 0, 0.5], ["Rh", "4j", 0, 0.1671, 0.5], ["Cu", "2a", 0, 0, 0]], "relaxed_in": "r²SCAN", "before_relaxation": {"source": "a calculated one from the Alexandria database", "space_group": "Cmmm", "cell": {"a": 3.956, "b": 11.695, "c": 3.532}, "sites": [["V", "4i", 0, 0.3344, 0], ["Rh", "2c", 0.5, 0, 0.5], ["Rh", "4j", 0, 0.1683, 0.5], ["Cu", "2a", 0, 0, 0]]}}, "values": {"formation_energy_eV_per_atom": -0.329, "energy_above_hull_meV_per_atom": 40, "cohesive_energy_eV_per_atom": 5.26, "band_gap_eV": 0.0, "states_at_fermi_level_per_eV_per_atom": 0.61, "unenhanced_sommerfeld_coefficient_mJ_per_K2_per_mol_of_atoms": 1.45, "density_g_per_cm3": 9.92, "volume_Å3_per_atom": 13.23, "magnetic_order": "antiferromagnetic", "kind_of_order_is_decided_in_this_method": false, "net_moment_μB_per_formula_unit": 0.0, "dimensions_of_bonding": 3, "is_polar": false, "nearest_neighbours_Å": {"V–Rh": 2.6, "Rh–Cu": 2.61}, "neighbours": {"V": "8 Rh (4 at 2.60 and 4 at 2.63 Å), 2 Cu at 2.75 Å and 2 V at 2.75 Å [cuboctahedron]", "Rh1": "4 V at 2.60 Å, 4 Cu at 2.63 Å and 4 Rh at 2.76 Å [cuboctahedron]", "Rh2": "6 V (2 at 2.60 and 4 at 2.63 Å), 2 Cu at 2.61 Å and 4 Rh (2 at 2.74 and 2 at 2.76 Å) [cuboctahedron]", "Cu": "8 Rh (4 at 2.61 and 4 at 2.63 Å) and 4 V at 2.75 Å [cuboctahedron]"}, "shortest_distances_of_other_pairs_Å": {"Cu–Cu": 3.49}, "lowest_mixture_of_other_formulas": [{"formula": "VRh2Cu", "space_group": "Pmmn", "share_of_atoms": 0.667, "formation_energy_eV_per_atom": -0.333, "structure_is_from": "Alexandria"}, {"formula": "VRh", "space_group": "Cmmm", "share_of_atoms": 0.333, "formation_energy_eV_per_atom": -0.442, "structure_is_from": "the Materials Project"}], "energy_above_that_mixture_meV_per_atom": 40}, "notes_on_the_results": {"notes": ["The magnetic order is undecided, since the lowest states are too close to rank with confidence."]}, "run_times": {"relaxation_and_ground_state": ["The learned potential PET-OMat, first guess at the structure, which DFT may not use (6 atoms): 13 s on 4 vCPUs (AMD EPYC).", "r²SCAN single point, 7 runs (6 atoms): from 6 s (120 k-points, spin-polarised) to 23 s (1,080 k-points, spin-polarised) on 4 vCPUs (AMD EPYC), summing to 87 s.", "r²SCAN single point, 11 runs (12 atoms, spin-polarised): from 8 s (300 k-points, light settings) to 18 s (540 k-points) on 16 vCPUs (AMD EPYC), summing to 2.4 min.", "r²SCAN relaxation, 2 runs (spin-polarised): 11 s (6 atoms, 480 k-points, 6 steps) and 17 s (12 atoms, 240 k-points, 4 steps) on 16 vCPUs (AMD EPYC).", "r²SCAN single point with band energies (12 atoms, 540 k-points, bands at 233 k-points, spin-polarised): 33 s on 16 vCPUs (AMD EPYC).", "Together these used 62 vCPU-minutes."]}}